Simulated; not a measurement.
{"subject": "A step of wet etching: the Ge–H bond of Ge(SiH₃)₂F–H, attacked in water by peracetic acid, as an oxidant, with 3 further water molecules", "context": "The cluster is a free molecule that stands for one site of SiGe, with no lattice to hold it. The etchant is met in mixtures of HF, H₂O₂ and acetic acid. Clusters and etchants are crossed systematically, so this needn't be a workable etch, and one step's rate isn't a film's etch rate.", "cluster_smiles": "[F][Ge:1]([SiH3])([SiH3])[H:2]", "etchant_smiles": "[OH:3][O:4]C(C)=O", "numbered_atoms": "1 is the centre, 2 leaves it, and 3 or an atom like it attacks, and parts from 4. Protons on N, O, S and halogens are free to move, so the names are of the starting forms.", "total_charge": 0, "method": {"search": "A learned potential (OrbMol-v2), with a correction for the solvent that we fitted to DFT, searched at random for the complexes, intermediates and saddles, with protons passing directly or by way of the other molecules. It kept only paths on which the named etchant breaks the named bond, though a water may bind the centre too, and which leave the cluster's other bonds whole. So an attack by another of the molecules, on another bond or on a capping group may be faster. Most of that search ran on a quicker network that we taught to copy the potential, which then refined the lowest. A further search sought only a 1,2-shift, in which the oxidant's O binds one end of the bond, and the other end moves on to it as the oxidant splits. All structures are closed shells, so no path by way of radicals, or of the solid's own electrons and holes, was searched.", "structures_and_vibrations": "B3LYP-D4 in PySCF, in a C-PCM continuum of water with SMD's radii (but at least 2 Å for metals), then converged the lowest candidates, followed each saddle downhill to both its ends by relaxations in short steps, and gave the vibrations, by differences of its forces. Its basis is def2-SVP on H to F, and def2-TZVP on heavier atoms without the main groups' f functions, with diffuse functions on N, chalcogens and halogens. Every structure, vibration and energy here is from DFT or beyond. ", "energies": "Final energies are single points by PySCF, in the def2-TZVPD basis with density fitting, in SMD's continuum of water at 25 °C, with SMD18's radii for Br and I and at least 2 Å for each metal. Elements past Kr have def2's scalar-relativistic core potentials, and there is no other relativity, no spin–orbit coupling and no counterpoise correction. The second continuum is C-PCM, with 1.2 times the van der Waals radii (1.32 Å for H, and at least 2.4 Å for metals) and no surface tensions. The values in a vacuum are on the same structures. There most ions with two or more negative charges don't bind their last electrons, which only the basis holds in. CCSD(T) is a composite estimate of its basis limit in a vacuum, with ωB97M-V's solvation energy added: Hartree–Fock in quadruple zeta, MP2's correlation extrapolated from triple and quadruple zeta (both by PySCF), and Psi4's DLPNO-CCSD(T) less its local MP2 in triple zeta, with its normal cut-offs, but for a tight one on pairs and looser ones on triples. The bases are jun-cc-pV(n+d)Z for H, B to F and Al to Cl, cc-pwCVnZ for the d block, and aug-cc-pwCVnZ less its highest diffuse shell for the heavier p block, with core potentials from Cu on. The d block's outer cores and the heavier p block's d shells are correlated, and other cores are frozen. On 14 small reactions of ours, the local approximation was 0.014 eV (0.6% of their mean size) from canonical CCSD(T) on average, and at most 0.04 eV (3%), and bound every complex a little too weakly.", "charges_and_bond_orders": "Charges, Wiberg's bond orders (both in intrinsic atomic orbitals) and frontier levels are ωB97M-V's in SMD. Atoms are numbered by their lines in that point's own structure, and angles are in degrees.", "free_energies": "A free energy adds to each method's energy the zero-point and thermal terms of a rigid rotor and harmonic oscillator, with Grimme's free-rotor entropy for soft modes, at 1 mol/L. Each state is the lowest arrangement that was found for it, with no symmetry number or entropy of conformers, so values are for one bond. Changes of conformer and of hydrogen bonds, the moves of protons away from an intermediate's centre or within the reactants' and products' complexes, and a metal's uptake of water are all taken to be fast.", "barriers_and_rates": "The barrier is the largest rise in free energy along the path, from the separate reactants, their complex, or any intermediate that is reached before that rise's top. B3LYP-D4, with estimated thermal terms, judges which minima off the path are so reached. But where such a minimum seemed deep enough to raise the barrier, and its way in lay within about 30 kJ/mol of that top, ωB97M-V at 25 °C settles it for all methods. Every method's barrier is along the path that is lowest by ωB97M-V, which needn't be its own lowest. Rates are Eyring's, with no tunnelling or recrossing. The continuum is that of pure water at 25 °C at every temperature, which is a rough stand-in for a hot or concentrated bath, and its own entropy is counted in the energy. Bringing molecules together costs a gas's entropy here, so a barrier from the separate reactants probably grows too fast with temperature, by roughly 15 kJ/mol in 100 K, and these rates give no reliable activation energy."}, "known_errors": "These calculations missed their check against measurements, in every method. On 31 measured rates of molecules in water, ωB97M-V's barriers are 13 kJ/mol (17%) off on average, which is over a hundredfold in rate. It orders 49 of 53 clearly different pairs of molecules' rates rightly, but its differences are about as far off as the measured ones are large. Against 19 etch rates of Si, Ge and their compounds, each taken as one site's barrier, it's 27 kJ/mol (30%) off, and orders only 16 of 21 clear pairs rightly, so it doesn't predict selectivities. Its 22 activation energies are 30 kJ/mol (51%) too low on average. No molecule tested an oxidation, fluoride's attack on Si, or any bond of Si or Ge but Si–O, and nothing tested HfO₂, ZrO₂, a low-k film or any III–V compound but AlN. For bonds of Ge, ωB97M-V rightly makes SiGe slower than Si in TMAH, but with a barrier 40 kJ/mol (46%) too high. That of Ge in H₂O₂ is 57 (83%) too high, which wrongly makes it slower than Si there, though it really etches far faster. In our oxidations by peroxides, ωB97M-V is on average 14 kJ/mol (about 12% of the barrier) above CCSD(T) at 100 highest saddles whose O–O is over 1.7 Å, by up to 49, but on average level with it at 292 shorter ones. So a barrier with a long O–O is probably too high, and its choice between two mechanisms with unlike O–O lengths is unreliable. The products' complex is the lowest oxidised form that was found, which may lie further steps beyond the last saddle. In our own tests, three new searches in place of the one, with an earlier and less thorough way of following them up, moved 102 barriers by 4 kJ/mol (6%) on average, 13 of them by over 10, and by at most 26. Converging and vibrating the structures again in a triple-zeta basis on every atom moved 21 smaller cases' barriers by 1.2 kJ/mol (1.4%) on average, and by at most 4. The forces leave out the grid's response. Adding it, on a finer grid, moved 34 structures' free energies by 0.3 kJ/mol on average (0.4% of a typical barrier), and by at most 3.", "separate_reactants": {"about": "The zero of every level is the cluster alone at 1 mol/L, and the etchant together with its waters at 1 mol/L, each in the continuum.", "cluster": {"centre": "Ge2", "centre's_charge": 0.55, "centre's_neighbours": [{"atoms": "Ge2–H5", "group": "H, which leaves", "length_ang": 1.543, "bond_order": 0.94, "charge": -0.08}, {"atoms": "Ge2–F1", "group": "F", "length_ang": 1.828, "bond_order": 0.58, "charge": -0.61, "hydrogen_bonds_accepted": 0, "angle_from_the_leaving_atom": 102}, {"atoms": "Ge2–Si3", "group": "SiH₃", "length_ang": 2.4, "bond_order": 0.97, "charge": 0.44, "angle_from_the_leaving_atom": 113}, {"atoms": "Ge2–Si4", "group": "SiH₃", "length_ang": 2.4, "bond_order": 0.97, "charge": 0.44, "angle_from_the_leaving_atom": 113}], "highest_filled_eV": -9.676, "lowest_empty_eV": 0.758}, "etchant_with_its_waters": {"molecules": "C₂H₄O₃ + 3 H₂O", "highest_filled_eV": -11.032}}, "mechanism": "oxidation in several steps", "lowest_path_found": [{"point": "the reactants' complex", "molecules": "C₂H₄O₃ + GeSi₂H₇F + 3 H₂O", "free_energy_at_25_C_kJ_per_mol": {"ωB97M-V": 18.5, "PBE0-D3(BJ)": 22.4, "r²SCAN-D4": 20.5, "LC-ωPBE-D3(BJ)": 19.6, "ωB97M-V in C-PCM": 23.1}, "energy_without_thermal_terms_by_ωB97M-V_kJ_per_mol": -37.5, "centre": "Ge2", "centre's_charge": 0.54, "centre's_neighbours": [{"atoms": "Ge2–H5", "group": "H, which leaves", "length_ang": 1.534, "bond_order": 0.94, "charge": -0.09}, {"atoms": "Ge2–F1", "group": "F", "length_ang": 1.855, "bond_order": 0.53, "charge": -0.64, "hydrogen_bonds_accepted": 0, "angle_from_the_leaving_atom": 99}, {"atoms": "Ge2–Si3", "group": "SiH₃", "length_ang": 2.394, "bond_order": 0.97, "charge": 0.43, "angle_from_the_leaving_atom": 116}, {"atoms": "Ge2–Si4", "group": "SiH₃", "length_ang": 2.397, "bond_order": 0.97, "charge": 0.44, "angle_from_the_leaving_atom": 114}]}, {"point": "held point 1", "what": "No lower saddle was found for this part, in which Ge2–O13 forms. In its place this is the structure relaxed with Ge2–O13 held apart, from which DFT falls to the bonded side when it's let go.", "force_left_on_that_bond_eV_per_ang": 0.12, "free_energy_at_25_C_kJ_per_mol": {"ωB97M-V": 24.9, "PBE0-D3(BJ)": 28.0, "r²SCAN-D4": 27.9, "LC-ωPBE-D3(BJ)": 25.2, "ωB97M-V in C-PCM": 36.0}, "energy_without_thermal_terms_by_ωB97M-V_kJ_per_mol": -27.1, "centre": "Ge2", "centre's_charge": 0.53, "centre's_neighbours": [{"atoms": "Ge2–H5", "group": "H, which leaves", "length_ang": 1.537, "bond_order": 0.94, "charge": -0.07}, {"atoms": "Ge2–F1", "group": "F", "length_ang": 1.851, "bond_order": 0.54, "charge": -0.58, "hydrogen_bonds_accepted": 1, "angle_from_the_leaving_atom": 101}, {"atoms": "Ge2–Si3", "group": "SiH₃", "length_ang": 2.4, "bond_order": 0.97, "charge": 0.44, "angle_from_the_leaving_atom": 116}, {"atoms": "Ge2–Si4", "group": "SiH₃", "length_ang": 2.403, "bond_order": 0.97, "charge": 0.45, "angle_from_the_leaving_atom": 114}, {"atoms": "Ge2–O13", "group": "OH₂", "length_ang": 3.456, "bond_order": 0, "charge": -0.83, "hydrogen_bonds_accepted": 0, "angle_from_the_leaving_atom": 80}]}, {"point": "intermediate 1", "what": "an adduct", "molecules": "GeSi₂H₉OF + C₂H₄O₃ + 2 H₂O", "free_energy_at_25_C_kJ_per_mol": {"ωB97M-V": 18.6, "PBE0-D3(BJ)": 24.7, "r²SCAN-D4": 22.0, "LC-ωPBE-D3(BJ)": 20.8, "ωB97M-V in C-PCM": 26.2}, "energy_without_thermal_terms_by_ωB97M-V_kJ_per_mol": -44.8, "centre": "Ge2", "centre's_charge": 0.5, "centre's_neighbours": [{"atoms": "Ge2–H5", "group": "H, which leaves", "length_ang": 1.539, "bond_order": 0.94, "charge": -0.08}, {"atoms": "Ge2–F1", "group": "F", "length_ang": 1.925, "bond_order": 0.44, "charge": -0.62, "hydrogen_bonds_accepted": 1, "angle_from_the_leaving_atom": 95}, {"atoms": "Ge2–Si3", "group": "SiH₃", "length_ang": 2.392, "bond_order": 0.97, "charge": 0.45, "angle_from_the_leaving_atom": 115}, {"atoms": "Ge2–Si4", "group": "SiH₃", "length_ang": 2.394, "bond_order": 0.97, "charge": 0.43, "angle_from_the_leaving_atom": 114}, {"atoms": "Ge2–O12", "group": "OH₂", "length_ang": 2.448, "bond_order": 0.2, "charge": -0.75, "hydrogen_bonds_accepted": 0, "angle_from_the_leaving_atom": 81}]}, {"point": "saddle 1", "what": "Between the two ends of its descents, Ge2–O6 forms, H5–O7 forms, Ge2–H5 breaks and O6–O7 breaks.", "unstable_mode_per_cm": "774i", "that_mode_mostly_changes": ["Ge2–H5", "O6–O7", "Ge2–O6"], "free_energy_at_25_C_kJ_per_mol": {"ωB97M-V": 125.6, "PBE0-D3(BJ)": 99.8, "r²SCAN-D4": 60.9, "LC-ωPBE-D3(BJ)": 148.8, "ωB97M-V in C-PCM": 130.8}, "energy_without_thermal_terms_by_ωB97M-V_kJ_per_mol": 76.7, "centre": "Ge2", "centre's_charge": 0.56, "centre's_neighbours": [{"atoms": "Ge2–H5", "group": "H, which leaves", "length_ang": 1.633, "bond_order": 0.66, "charge": 0.01}, {"atoms": "Ge2–F1", "group": "F", "length_ang": 1.886, "bond_order": 0.48, "charge": -0.61, "hydrogen_bonds_accepted": 1, "angle_from_the_leaving_atom": 96}, {"atoms": "Ge2–Si3", "group": "SiH₃", "length_ang": 2.395, "bond_order": 0.95, "charge": 0.47, "angle_from_the_leaving_atom": 113}, {"atoms": "Ge2–Si4", "group": "SiH₃", "length_ang": 2.398, "bond_order": 0.95, "charge": 0.46, "angle_from_the_leaving_atom": 111}, {"atoms": "Ge2–O6", "group": "OH(O)", "length_ang": 3.007, "bond_order": 0.11, "charge": -0.43, "hydrogen_bonds_accepted": 0, "angle_from_the_leaving_atom": 6}, {"atoms": "Ge2–O13", "group": "OH₂", "length_ang": 2.481, "bond_order": 0.17, "charge": -0.76, "hydrogen_bonds_accepted": 0, "angle_from_the_leaving_atom": 76}], "other_changing_bonds": [{"atoms": "O6–O7", "length_ang": 1.734, "bond_order": 0.64}]}, {"point": "the products' complex", "molecules": "GeSi₂H₇OF + C₂H₄O₂ + 3 H₂O", "free_energy_at_25_C_kJ_per_mol": {"ωB97M-V": -370.4, "PBE0-D3(BJ)": -363.1, "r²SCAN-D4": -361.2, "LC-ωPBE-D3(BJ)": -371.9, "ωB97M-V in C-PCM": -359.2}, "energy_without_thermal_terms_by_ωB97M-V_kJ_per_mol": -431.5, "centre": "Ge2", "centre's_charge": 0.86, "centre's_neighbours": [{"atoms": "Ge2–H5", "group": "H(O), which leaves", "length_ang": 2.775, "bond_order": 0, "charge": 0.39}, {"atoms": "Ge2–F1", "group": "F", "length_ang": 1.854, "bond_order": 0.52, "charge": -0.59, "hydrogen_bonds_accepted": 1}, {"atoms": "Ge2–Si3", "group": "SiH₃", "length_ang": 2.399, "bond_order": 0.95, "charge": 0.46}, {"atoms": "Ge2–Si4", "group": "SiH₃", "length_ang": 2.404, "bond_order": 0.94, "charge": 0.43}, {"atoms": "Ge2–O6", "group": "OH", "length_ang": 1.826, "bond_order": 0.74, "charge": -0.83, "hydrogen_bonds_accepted": 0}]}], "barrier": {"at_25_C_kJ_per_mol": {"ωB97M-V": 125.6, "PBE0-D3(BJ)": 99.8, "r²SCAN-D4": 60.9, "LC-ωPBE-D3(BJ)": 148.8, "ωB97M-V in C-PCM": 130.8}, "range_over_the_methods_kJ_per_mol": 87.9, "that_range_as_percent_of_ωB97M-V's_barrier": 70, "by_ωB97M-V_it_runs": "from the separate reactants to saddle 1", "its_parts_by_ωB97M-V_kJ_per_mol": {"energy_in_a_vacuum": 74.0, "the_continuum": 2.7, "zero_point_energy": -1.9, "thermal_enthalpy": 2.4, "minus_T_times_entropy": 48.4}, "the_same_rise_by_the_structures'_B3LYP-D4_kJ_per_mol": 85.1}, "rates": [{"celsius": 25, "barrier_by_ωB97M-V_kJ_per_mol": 125.6, "log10_of_the_rate_per_second_with_1_mol_per_L_of_etchant": {"ωB97M-V": -9.2, "PBE0-D3(BJ)": -4.7, "r²SCAN-D4": 2.1, "LC-ωPBE-D3(BJ)": -13.3, "ωB97M-V in C-PCM": -10.1}, "log10_of_the_dilute_rate_constant_from_the_separate_reactants_by_ωB97M-V_L_per_mol_s": -9.2}, {"celsius": 80, "barrier_by_ωB97M-V_kJ_per_mol": 135.0, "log10_of_the_rate_per_second_with_1_mol_per_L_of_etchant": {"ωB97M-V": -7.1, "PBE0-D3(BJ)": -3.3, "r²SCAN-D4": 2.5, "LC-ωPBE-D3(BJ)": -10.5, "ωB97M-V in C-PCM": -7.9}}], "another_path": {"mechanism": "oxidation in one step", "points": ["the reactants' complex", {"point": "saddle 2", "what": "Between the two ends of its descents, Ge2–O6 forms, Ge2–O12 forms, H5–O6 forms, Ge2–H5 breaks and O6–O7 breaks.", "unstable_mode_per_cm": "816i", "that_mode_mostly_changes": ["H5–O6", "Ge2–H5"], "free_energy_at_25_C_kJ_per_mol": {"ωB97M-V": 128.1, "PBE0-D3(BJ)": 102.2, "r²SCAN-D4": 64.3, "LC-ωPBE-D3(BJ)": 150.7, "ωB97M-V in C-PCM": 130.8}, "energy_without_thermal_terms_by_ωB97M-V_kJ_per_mol": 78.0, "centre": "Ge2", "centre's_charge": 0.59, "centre's_neighbours": [{"atoms": "Ge2–H5", "group": "H, which leaves", "length_ang": 1.635, "bond_order": 0.65, "charge": 0.02}, {"atoms": "Ge2–F1", "group": "F", "length_ang": 1.842, "bond_order": 0.54, "charge": -0.62, "hydrogen_bonds_accepted": 0, "angle_from_the_leaving_atom": 98}, {"atoms": "Ge2–Si3", "group": "SiH₃", "length_ang": 2.402, "bond_order": 0.95, "charge": 0.46, "angle_from_the_leaving_atom": 108}, {"atoms": "Ge2–Si4", "group": "SiH₃", "length_ang": 2.402, "bond_order": 0.95, "charge": 0.45, "angle_from_the_leaving_atom": 115}, {"atoms": "Ge2–O6", "group": "OH(O)", "length_ang": 2.955, "bond_order": 0.11, "charge": -0.43, "hydrogen_bonds_accepted": 0, "angle_from_the_leaving_atom": 11}, {"atoms": "Ge2–O12", "group": "OH₂", "length_ang": 2.72, "bond_order": 0.1, "charge": -0.73, "hydrogen_bonds_accepted": 1, "angle_from_the_leaving_atom": 73}], "other_changing_bonds": [{"atoms": "H5–O6", "length_ang": 1.383, "bond_order": 0.27}, {"atoms": "O6–O7", "length_ang": 1.735, "bond_order": 0.62}]}, "the products' complex"], "barrier_at_25_C_kJ_per_mol": {"ωB97M-V": 128.1, "PBE0-D3(BJ)": 102.2, "r²SCAN-D4": 64.3, "LC-ωPBE-D3(BJ)": 150.7, "ωB97M-V in C-PCM": 130.8}}, "net_reaction": {"about": "That bond's reaction with the neutral reagent, between separate molecules in the continuum with no explicit water, each at 1 mol/L but for water, which is pure. The path's own products may differ from these, as by taking up water. Against eight measured equilibria, ωB97M-V's net reactions are 28 kJ/mol (109%) too favourable for the four in which HF replaces a borate's OH, and 6 (47%) off on average for the rest.", "smiles": "CC(=O)OO + [F][GeH]([SiH3])[SiH3] >> CC(=O)O + [OH][Ge]([F])([SiH3])[SiH3]", "free_energy_at_25_C_kJ_per_mol": {"ωB97M-V": -375.6, "PBE0-D3(BJ)": -367.9, "r²SCAN-D4": -363.9, "LC-ωPBE-D3(BJ)": -376.4, "CCSD(T)": -382.8, "ωB97M-V in C-PCM": -369.2}, "energy_without_thermal_terms_by_ωB97M-V_kJ_per_mol": -384.9}, "other_saddles_or_held_points": {"about": "These are the structures' own B3LYP-D4 energies, with no thermal terms, above the reactants' complex. None is on the paths above.", "list": [{"between": ["the reactants' complex", "an adduct"], "is_a_saddle": true, "energy_kJ_per_mol": 28.9, "changing_bonds_ang": ["Ge–O 2.29", "O–H 1.55", "O–H 1.02", "O–H 1.28", "O–H 1.15"]}, {"between": ["the reactants' complex", "the products' complex"], "is_a_saddle": true, "energy_kJ_per_mol": 93.2, "changing_bonds_ang": ["Ge–H 1.65", "Ge–O 2.03", "Ge–O 2.94", "H–O 1.59", "O–O 1.76", "O–H 1.42", "O–H 1.07"]}, {"between": ["the products' complex", "an adduct"], "is_a_saddle": true, "energy_kJ_per_mol": 93.6, "changing_bonds_ang": ["Ge–H 1.63", "H–O 1.61", "O–O 1.73", "O–H 1.55", "O–H 1.02"]}]}, "starts_in_the_search": 10660, "doubts": ["Some of these results are doubtful; see the notes after them."], "series": ["Ge–H, with F or SiH₃ on the centre, in which what changes is the number of SiH₃ groups on the centre", "MF–H with two M′H₃ groups, in which what changes is the elements M and M′", "Ge(SiH₃)₂F–H with each etchant"], "structures_ang": {"the separate cluster": ["F 0.596 1.262 1.835", "Ge -0.312 0.714 0.346", "Si 1.343 0.809 -1.389", "Si -1.182 -1.435 0.966", "H -1.403 1.798 0.210", "H 0.710 0.418 -2.673", "H 1.881 2.188 -1.490", "H 2.442 -0.135 -1.065", "H -2.054 -1.297 2.159", "H -0.053 -2.347 1.273", "H -1.967 -1.975 -0.172"], "the reactants' complex": ["F -0.672 -0.292 -3.240", "Ge -1.058 -0.215 -1.427", "Si -1.547 2.109 -1.127", "Si -2.843 -1.802 -1.225", "H 0.285 -0.702 -0.870", "O 2.360 -0.849 1.863", "O 2.764 -0.813 0.492", "C 2.658 0.414 -0.061", "C 3.147 0.401 -1.476", "O 2.232 1.385 0.532", "O -1.473 -0.166 1.226", "O 0.215 1.536 2.452", "O 0.175 -2.280 1.691", "H -0.519 2.761 -0.280", "H -2.876 2.254 -0.482", "H -1.579 2.780 -2.453", "H -3.330 -2.182 -2.576", "H -3.963 -1.200 -0.459", "H -2.373 -3.019 -0.518", "H 1.522 -1.420 1.811", "H 4.045 1.037 -1.534", "H 2.369 0.847 -2.113", "H 3.387 -0.611 -1.821", "H -0.065 2.460 2.365", "H -0.914 0.507 1.702", "H -2.368 -0.066 1.582", "H 0.993 1.453 1.857", "H -0.039 -2.727 2.524", "H -0.534 -1.601 1.564"], "held point 1": ["F 0.383 -1.524 2.486", "Ge 0.247 -1.436 0.643", "Si 2.303 -0.344 0.061", "Si -0.025 -3.735 -0.002", "H -1.032 -0.597 0.492", "O 0.246 2.760 1.938", "O -1.031 2.453 1.369", "C -0.972 2.201 0.046", "C -2.340 1.944 -0.506", "O 0.064 2.204 -0.589", "O -0.044 1.095 -3.148", "O 0.486 0.887 3.749", "O -0.193 -1.647 -2.779", "H 2.517 0.829 0.941", "H 3.400 -1.323 0.275", "H 2.282 0.064 -1.363", "H 0.988 -4.085 -1.027", "H 0.182 -4.582 1.201", "H -1.388 -3.962 -0.540", "H 0.326 2.028 2.635", "H -2.310 1.008 -1.083", "H -3.099 1.880 0.282", "H -2.589 2.765 -1.197", "H 0.018 1.530 -2.269", "H 0.781 1.329 -3.600", "H 0.435 -0.005 3.340", "H -0.242 0.915 4.389", "H -0.107 -0.672 -2.904", "H 0.713 -1.981 -2.840"], "intermediate 1": ["F 1.939 1.996 1.488", "Ge 0.601 0.724 2.032", "Si -1.279 2.061 1.398", "Si 1.583 -1.102 0.835", "H 0.957 0.770 3.529", "O 0.038 1.842 -2.455", "O 0.212 0.488 -2.881", "C -0.464 -0.400 -2.121", "C -0.355 -1.780 -2.692", "O -1.084 -0.085 -1.125", "O 2.220 2.407 -1.136", "O -1.113 -0.808 2.873", "O -2.342 -1.797 0.665", "H -1.566 2.982 2.531", "H -0.937 2.876 0.208", "H -2.486 1.246 1.135", "H 0.682 -2.275 0.755", "H 1.948 -0.663 -0.534", "H 2.826 -1.495 1.550", "H 2.133 2.253 -0.164", "H -0.227 -2.496 -1.870", "H -1.305 -2.005 -3.203", "H 0.469 -1.862 -3.412", "H 2.961 1.848 -1.416", "H 0.893 2.021 -1.936", "H -2.089 -2.712 0.467", "H -0.730 -1.527 3.400", "H -1.576 -1.250 2.112", "H -1.908 -1.257 -0.034"], "saddle 1": ["F 1.225 -2.804 -0.732", "Ge 0.606 -1.838 0.765", "Si -1.123 -3.299 1.548", "Si 2.686 -1.294 1.827", "H 0.023 -0.567 -0.080", "O -0.367 0.356 -1.046", "O -0.890 1.525 -2.215", "C -1.268 2.626 -1.628", "C -1.795 3.653 -2.608", "O -1.227 2.841 -0.416", "O 0.422 -1.388 -2.902", "O 0.338 2.095 1.715", "O -0.401 -0.367 2.490", "H -0.993 -3.437 3.019", "H -2.438 -2.707 1.206", "H -0.979 -4.625 0.897", "H 2.918 0.164 1.682", "H 3.786 -2.052 1.183", "H 2.592 -1.649 3.264", "H -0.082 -0.259 -1.797", "H -2.864 3.807 -2.391", "H -1.266 4.601 -2.433", "H -1.674 3.338 -3.652", "H 0.817 -2.018 -2.260", "H 1.165 -1.066 -3.436", "H -0.184 2.291 0.902", "H 1.255 2.008 1.411", "H -0.145 -0.507 3.415", "H -0.139 0.569 2.270"], "the products' complex": ["F -0.760 -1.697 -2.456", "Ge -0.612 -0.627 -0.948", "Si -2.810 0.304 -0.706", "Si 0.593 -2.030 0.587", "H 0.649 1.820 -0.598", "O 0.462 0.671 -1.651", "O 0.729 2.495 0.165", "C 0.148 2.022 1.244", "C 0.214 2.921 2.439", "O -0.413 0.920 1.250", "O 1.687 -2.669 -3.270", "O 2.861 -0.434 -2.196", "O -1.978 -0.026 3.351", "H -3.375 -0.147 0.587", "H -2.694 1.781 -0.739", "H -3.665 -0.167 -1.823", "H 0.920 -3.318 -0.073", "H 1.839 -1.327 0.975", "H -0.255 -2.274 1.777", "H 1.374 0.314 -1.844", "H -0.320 3.857 2.211", "H 1.263 3.181 2.645", "H -0.237 2.437 3.313", "H 1.861 -3.493 -2.789", "H 0.768 -2.427 -3.030", "H 3.330 -0.662 -1.379", "H 2.540 -1.297 -2.561", "H -2.711 -0.452 2.883", "H -1.406 0.324 2.633"], "saddle 2": ["F 0.724 3.024 2.511", "Ge -0.209 2.018 1.282", "Si -2.276 1.520 2.399", "Si 0.002 3.354 -0.704", "H 0.728 0.679 1.317", "O 1.130 -0.598 0.971", "O 1.537 -2.246 0.615", "C 0.469 -2.897 0.236", "C 0.734 -4.372 0.023", "O -0.648 -2.405 0.072", "O 2.388 0.174 -1.213", "O -1.316 0.221 -0.434", "O 0.155 0.297 -2.761", "H -2.287 0.084 2.768", "H -3.397 1.815 1.473", "H -2.390 2.359 3.618", "H 1.268 3.021 -1.398", "H 0.023 4.776 -0.277", "H -1.158 3.105 -1.590", "H 1.640 -0.265 0.155", "H 1.802 -4.618 0.069", "H 0.196 -4.926 0.810", "H 0.315 -4.664 -0.951", "H 1.635 0.233 -1.856", "H 2.730 1.079 -1.142", "H -2.272 0.186 -0.593", "H -1.057 -0.687 -0.141", "H -0.465 0.248 -1.993", "H -0.002 -0.516 -3.266"]}, "notes_on_the_results": {"doubts": ["The structures' own method gives a barrier 41 kJ/mol lower, so ωB97M-V's own saddle may lie elsewhere."]}, "run_times": ["search by a learned potential (OrbMol-v2) plus a model of solvation, 2 runs (29 atoms): 433 to 589 s each on 32 vCPUs (AMD EPYC, Intel Xeon).", "convergence of saddles, with the descents to their ends, by B3LYP-D4 in C-PCM water, in PySCF, 6 runs (29 atoms): 601 to 2,171 s each on 16 vCPUs (AMD EPYC).", "relaxation of the lowest candidates by B3LYP-D4 in C-PCM water, in PySCF, 3 runs (29 atoms): 526 to 557 s each on 16 vCPUs (AMD EPYC).", "vibrations by B3LYP-D4 in C-PCM water, in PySCF, 6 runs (29 atoms): 468 to 757 s each on 32 vCPUs (AMD EPYC, Intel Xeon).", "def2-TZVPD single points in PySCF, in four functionals in SMD water, and in ωB97M-V also in C-PCM and a vacuum, 8 runs (29 atoms): 644 to 926 s each on 8 vCPUs (AMD EPYC, Intel Xeon).", "search by a learned potential (OrbMol-v2) plus a model of solvation, 4 runs (11 to 18 atoms): 16 to 634 s each on 16 vCPUs (AMD EPYC).", "relaxation of the lowest candidates by B3LYP-D4 in C-PCM water, in PySCF, 5 runs (8 to 18 atoms): 30 to 246 s each on 4 vCPUs (AMD EPYC).", "vibrations by B3LYP-D4 in C-PCM water, in PySCF, 4 runs (8 to 12 atoms): 50 to 341 s each on 4 vCPUs (AMD EPYC).", "vibrations by B3LYP-D4 in C-PCM water, in PySCF (18 atoms): 214 s on 16 vCPUs (AMD EPYC).", "search by a learned potential (OrbMol-v2) plus a model of solvation, 2 runs (8 to 9 atoms): 22 to 279 s each on 4 vCPUs (AMD EPYC).", "def2-TZVPD single points in PySCF, in four functionals in SMD water, and in ωB97M-V also in C-PCM and a vacuum, 5 runs (8 to 18 atoms): 44 to 325 s each on 4 vCPUs (AMD EPYC)."]}